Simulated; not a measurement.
{"material": "amorphous SiO₂/largely crystalline HfO₂ with an oxide layer of 75% Sr and 25% Mg", "family": "dipole layers between amorphous silica and largely crystalline hafnia", "design": {"dopant": "Mg", "codopant": "Sr", "share": 75}, "added_cations_1e14_per_cm2": {"Mg": 1.81, "Sr": 5.44}, "method": "Learned potentials made this structure. NEP89 quenched the two films, and PET-MAD relaxed them, and then, with every mass set to 25 u, melted the middle of the stack at 5000 K, held it at 3200 K for 4.5 ps, cooled it to 1400 K in 9 ps and then to 100 K, and relaxed it. r²SCAN at 500 eV (PAW, Γ point, dipole correction) then relaxed it for up to 12 steps, towards 0.12 eV/Å. Atoms tagged 0 stayed where the potentials put them, and those tagged 2 moved as one body. The undoped stacks' and crystalline oxides' values were calculated beforehand in the DFT code, with the same PAW files. A threshold shift is the vacuum step of a blank, which is the same stack with a layer of HfO₂, less this stack's.", "check_against_measurements": "This method missed its check: for six elements, differences between mean shifts were 0.32 V off, where 0.25 was allowed and predicting no change gives 0.44. That supports a large change's direction, and not its size. The other quantities are unchecked. Measured with Sr alone, in other stacks: the most negative of five caps of unknown dose (Kirsch et al., Applied Physics Letters, 2008), whose shifts were 0.25 to 0.6 V in size (Sivasubramani et al., VLSI Symposium 2007).", "limits": "There is no silicon channel, gate metal or fixed charge, and the layer was put at the interface by hand. The potentials have no explicit long-range electrostatics. PET-MAD's energies favour large dipoles more than r²SCAN's do, so it probably exaggerates differences between layers. The slab's free faces can set its gap. The melt's height is fixed by an assumed volume for each oxide, which the added thickness mostly repeats.", "note": "This is one small glass. Its step scatters from glass to glass by 0.6 to 1.2 V, depending on the layer, so only the mean of many is a prediction. A state's shares are as the DFT code divides it among the atoms, and another division would give other shares.", "zero_of_the_shifts": "The blank only adds HfO₂ to HfO₂, which should shift nothing, yet its vacuum step lies 0.26 ± 0.05 V from that of the stack with no layer, for an unknown cause. So the zero of these shifts is unsure by about that much, and those from the blank were mostly more negative than the measured ones.", "threshold_shift_of_all_cells_V": {"mean": -1.016, "standard_error": 0.078, "cells": 127, "mean_from_the_stack_with_no_layer": -0.744}, "r2SCAN": {"vacuum_step_hafnia_less_silica_eV": 0.07, "slab_gap_eV": 3.612, "highest_filled_state_shares": {"O": 0.93, "Si": 0.0, "Hf": 0.05, "Sr": 0.01, "Mg": 0.0}, "lowest_empty_state_shares": {"O": 0.68, "Si": 0.18, "Hf": 0.01, "Sr": 0.11, "Mg": 0.01}, "threshold_shift_V": -1.215, "largest_force_left_eV_per_angstrom": 0.097, "dopants": {"Mg": {"effective_coordination_number": 3.93, "oxygen_bond_angstrom": 1.969, "share_of_its_oxygens_on_Si": 0.43, "share_of_its_oxygens_on_Hf": 0.57}, "Sr": {"effective_coordination_number": 4.66, "oxygen_bond_angstrom": 2.514, "share_of_its_oxygens_on_Si": 0.67, "share_of_its_oxygens_on_Hf": 0.37}}, "Si_O_Si_bridges": 43, "oxygens_on_one_Si": 10, "O_O_bonds": 0}, "structure_from_the_learned_potentials": {"cell_angstrom": [10.5, 10.5, 29.0], "elements": "O O O O O O O O O Si O O Si Si O Si Si Si O O O O O O O Si O O O O O Si O O O O O O O O O O Si Si Si O Si O O O Si O O O Si Si O O Si Si Si O Si O Si Si O O Si O Si Si O Hf O O Hf Hf Hf O O Hf Hf O O O O Hf O O O O Hf Hf Hf Hf Hf O O O O Hf Hf O O O Hf O Hf O O O Hf Hf O O Hf O O Hf O Hf O O O Hf Hf O O O O O O Hf O O O O O O O O O O O O O O Sr O Mg Sr Sr O O Sr O Sr Sr Mg", "tags": "0110111011010100010100100010011100100001110011011111110100010000010011112111221212211112112211111122211222221222112122222212122111112212221211111111111111111111", "positions_angstrom": [[2.528, 2.356, 7.884], [6.32, 8.51, 10.579], [3.886, 9.047, 9.462], [9.384, 2.866, 5.611], [1.638, 9.874, 13.946], [0.288, 2.207, 12.366], [9.474, 6.837, 14.051], [5.701, 1.542, 8.269], [5.078, 2.159, 10.996], [2.375, 8.476, 9.826], [9.777, 0.232, 5.881], [2.421, 7.582, 11.144], [1.121, 2.605, 8.658], [9.554, 2.597, 13.298], [4.651, 5.591, 5.342], [5.046, 5.304, 8.496], [5.757, 1.38, 6.657], [9.975, 9.47, 9.866], [10.267, 6.33, 7.697], [8.258, 2.239, 12.355], [6.161, 8.542, 7.999], [0.676, 4.146, 8.502], [7.661, 8.5, 13.094], [8.3, 8.687, 6.33], [2.06, 7.514, 8.482], [2.782, 2.344, 6.266], [5.084, 8.679, 12.92], [6.246, 7.569, 5.556], [6.214, 5.723, 7.464], [9.253, 0.11, 10.808], [9.554, 7.981, 10.463], [9.313, 6.479, 11.044], [2.756, 3.814, 5.578], [6.211, 10.37, 6.182], [7.468, 1.949, 9.944], [10.495, 1.789, 7.817], [9.468, 9.701, 8.336], [2.093, 6.323, 6.172], [4.251, 1.66, 6.044], [1.115, 9.554, 9.878], [1.508, 2.444, 10.199], [8.017, 6.263, 11.985], [6.706, 8.83, 6.502], [8.045, 3.649, 6.198], [6.385, 9.058, 12.123], [4.156, 0.425, 14.337], [3.29, 5.213, 6.16], [9.686, 4.176, 13.725], [2.671, 1.101, 12.267], [4.803, 6.614, 9.432], [2.638, 0.649, 13.876], [5.582, 4.019, 9.296], [6.879, 0.141, 11.988], [0.116, 5.941, 11.903], [1.117, 7.121, 7.211], [7.982, 1.092, 11.2], [1.428, 1.684, 5.617], [7.371, 4.934, 5.37], [9.78, 4.975, 8.463], [1.804, 2.364, 11.817], [6.162, 5.963, 5.859], [6.855, 2.518, 6.221], [9.676, 9.382, 6.765], [8.59, 4.231, 7.638], [10.389, 1.69, 6.185], [5.299, 8.221, 9.352], [3.717, 4.89, 7.69], [0.492, 8.458, 6.52], [7.87, 6.892, 13.511], [9.194, 5.373, 9.882], [5.87, 2.405, 9.668], [10.478, 5.611, 13.54], [3.537, 9.164, 23.658], [3.412, 4.362, 17.72], [7.554, 10.006, 16.234], [6.862, 2.77, 19.204], [1.788, 2.764, 23.228], [1.789, 8.013, 23.226], [10.495, 4.324, 18.287], [7.04, 6.723, 23.595], [2.014, 0.397, 17.934], [3.537, 5.349, 22.128], [5.288, 8.012, 23.227], [9.018, 8.446, 18.387], [5.105, 5.418, 17.893], [3.71, 2.795, 19.036], [7.034, 5.553, 20.009], [0.042, 0.099, 22.127], [6.952, 2.448, 15.527], [10.469, 3.028, 19.813], [0.036, 3.914, 23.652], [5.287, 9.479, 21.838], [1.889, 1.726, 19.475], [5.284, 1.558, 19.523], [5.349, 6.771, 19.389], [0.003, 9.805, 18.228], [8.377, 1.379, 16.286], [7.001, 8.03, 19.791], [0.039, 6.725, 23.594], [3.54, 1.474, 23.6], [1.789, 4.228, 21.836], [7.075, 9.495, 18.371], [3.537, 9.376, 18.026], [8.79, 9.483, 21.835], [1.79, 1.501, 21.646], [8.792, 6.754, 21.64], [8.788, 2.762, 23.221], [0.039, 9.166, 23.652], [8.634, 1.995, 19.554], [7.035, 3.912, 23.648], [5.285, 1.5, 21.64], [7.039, 1.473, 23.591], [8.607, 6.736, 19.51], [1.966, 6.787, 19.55], [5.288, 6.751, 21.643], [8.618, 0.528, 18.248], [5.286, 2.762, 23.222], [8.788, 4.231, 21.833], [8.794, 1.503, 21.639], [0.038, 5.348, 22.126], [1.791, 6.75, 21.643], [7.038, 0.096, 22.126], [0.174, 0.397, 19.926], [3.538, 3.915, 23.654], [3.35, 8.736, 16.249], [7.037, 5.348, 22.126], [3.538, 0.097, 22.132], [0.044, 5.818, 19.954], [9.465, 1.599, 14.545], [3.665, 7.989, 19.516], [3.526, 5.512, 19.992], [3.477, 0.417, 20.046], [1.791, 9.477, 21.834], [8.79, 8.015, 23.223], [6.971, 0.298, 20.052], [3.538, 6.723, 23.598], [0.039, 1.473, 23.598], [5.286, 4.229, 21.832], [1.388, 8.399, 18.508], [7.039, 9.164, 23.651], [9.13, 2.921, 17.53], [8.94, 5.585, 17.892], [1.505, 2.971, 17.684], [5.59, 8.191, 17.769], [5.25, 0.209, 18.029], [3.669, 4.086, 15.836], [10.372, 0.145, 16.428], [6.873, 6.319, 14.566], [5.567, 9.047, 15.349], [1.412, 5.663, 14.206], [1.35, 1.457, 16.397], [9.83, 9.563, 14.375], [7.003, 4.681, 16.549], [2.456, 3.746, 12.346], [2.007, 1.958, 14.671], [2.897, 7.901, 13.725], [1.737, 5.527, 17.948], [2.347, 5.314, 10.522], [5.558, 2.098, 13.383], [2.397, 3.907, 14.414]]}, "structure_after_r2SCAN": {"cell_angstrom": [10.5, 10.5, 29.0], "elements": "O O O O O O O O O Si O O Si Si O Si Si Si O O O O O O O Si O O O O O Si O O O O O O O O O O Si Si Si O Si O O O Si O O O Si Si O O Si Si Si O Si O Si Si O O Si O Si Si O Hf O O Hf Hf Hf O O Hf Hf O O O O Hf O O O O Hf Hf Hf Hf Hf O O O O Hf Hf O O O Hf O Hf O O O Hf Hf O O Hf O O Hf O Hf O O O Hf Hf O O O O O O Hf O O O O O O O O O O O O O O Sr O Mg Sr Sr O O Sr O Sr Sr Mg", "tags": "0110111011010100010100100010011100100001110011011111110100010000010011112111221212211112112211111122211222221222112122222212122111112212221211111111111111111111", "positions_angstrom": [[2.528, 2.356, 7.884], [6.325, 8.493, 10.538], [3.874, 9.059, 9.444], [9.384, 2.866, 5.611], [1.571, 9.851, 13.852], [0.244, 2.385, 12.263], [9.418, 6.862, 14.026], [5.701, 1.542, 8.269], [5.054, 2.148, 10.968], [2.366, 8.484, 9.825], [9.777, 0.232, 5.881], [2.412, 7.59, 11.136], [1.121, 2.605, 8.658], [9.497, 2.659, 13.216], [4.651, 5.591, 5.342], [5.046, 5.304, 8.496], [5.757, 1.38, 6.657], [9.963, 9.472, 9.867], [10.267, 6.33, 7.697], [8.205, 2.24, 12.308], [6.161, 8.542, 7.999], [0.676, 4.146, 8.502], [7.628, 8.514, 13.037], [8.3, 8.687, 6.33], [2.06, 7.514, 8.482], [2.782, 2.344, 6.266], [5.04, 8.635, 12.84], [6.246, 7.569, 5.556], [6.214, 5.723, 7.464], [9.233, 0.112, 10.8], [9.532, 7.986, 10.451], [9.281, 6.487, 11.03], [2.756, 3.814, 5.578], [6.211, 10.37, 6.182], [7.459, 1.951, 9.909], [10.495, 1.789, 7.817], [9.468, 9.701, 8.336], [2.093, 6.323, 6.172], [4.251, 1.66, 6.044], [1.102, 9.554, 9.871], [1.528, 2.449, 10.173], [7.978, 6.264, 11.959], [6.706, 8.83, 6.502], [8.045, 3.649, 6.198], [6.345, 9.053, 12.075], [4.106, 0.384, 14.211], [3.29, 5.213, 6.16], [9.552, 4.231, 13.68], [2.567, 1.05, 12.162], [4.783, 6.62, 9.415], [2.587, 0.611, 13.771], [5.584, 4.024, 9.292], [6.83, 0.134, 11.931], [0.084, 5.971, 11.895], [1.117, 7.121, 7.211], [7.942, 1.085, 11.172], [1.428, 1.684, 5.617], [7.371, 4.934, 5.37], [9.78, 4.975, 8.463], [1.79, 2.388, 11.788], [6.162, 5.963, 5.859], [6.855, 2.518, 6.221], [9.676, 9.382, 6.765], [8.59, 4.231, 7.638], [10.389, 1.69, 6.185], [5.279, 8.224, 9.337], [3.717, 4.89, 7.69], [0.492, 8.458, 6.52], [7.82, 6.914, 13.475], [9.179, 5.375, 9.871], [5.864, 2.41, 9.66], [10.407, 5.626, 13.521], [3.492, 9.329, 23.47], [3.383, 4.492, 17.566], [7.535, 10.088, 16.069], [6.823, 2.897, 18.938], [1.743, 2.928, 23.04], [1.744, 8.177, 23.037], [10.468, 4.458, 18.106], [6.995, 6.888, 23.406], [1.975, 0.516, 17.769], [3.492, 5.513, 21.939], [5.243, 8.176, 23.038], [8.988, 8.562, 18.222], [5.055, 5.566, 17.713], [3.674, 2.927, 18.865], [6.996, 5.69, 19.804], [-0.003, 0.263, 21.939], [6.948, 2.518, 15.354], [10.422, 3.173, 19.634], [-0.009, 4.079, 23.463], [5.242, 9.643, 21.65], [1.854, 1.859, 19.3], [5.244, 1.689, 19.336], [5.312, 6.909, 19.218], [-0.028, 9.914, 18.089], [8.362, 1.458, 16.142], [6.973, 8.172, 19.634], [-0.006, 6.889, 23.406], [3.495, 1.639, 23.412], [1.744, 4.392, 21.648], [7.047, 9.615, 18.228], [3.497, 9.494, 17.875], [8.746, 9.647, 21.646], [1.746, 1.666, 21.458], [8.747, 6.918, 21.452], [8.743, 2.926, 23.033], [-0.006, 9.33, 23.464], [8.596, 2.132, 19.372], [6.99, 4.077, 23.459], [5.24, 1.664, 21.452], [6.994, 1.637, 23.403], [8.574, 6.86, 19.328], [1.926, 6.912, 19.368], [5.243, 6.915, 21.454], [8.596, 0.636, 18.096], [5.242, 2.927, 23.033], [8.743, 4.396, 21.645], [8.749, 1.667, 21.45], [-0.007, 5.512, 21.938], [1.746, 6.914, 21.454], [6.994, 0.261, 21.937], [0.14, 0.539, 19.755], [3.493, 4.08, 23.465], [3.313, 8.762, 16.125], [6.992, 5.512, 21.938], [3.493, 0.262, 21.943], [0.007, 5.951, 19.762], [9.494, 1.64, 14.44], [3.623, 8.121, 19.355], [3.482, 5.646, 19.794], [3.439, 0.558, 19.857], [1.746, 9.641, 21.646], [8.745, 8.179, 23.034], [6.929, 0.457, 19.864], [3.493, 6.887, 23.41], [-0.006, 1.638, 23.409], [5.241, 4.394, 21.643], [1.362, 8.523, 18.336], [6.994, 9.328, 23.463], [9.118, 3.022, 17.334], [8.918, 5.705, 17.702], [1.467, 3.094, 17.502], [5.557, 8.319, 17.626], [5.208, 0.331, 17.848], [3.697, 4.128, 15.7], [10.34, 0.211, 16.287], [6.791, 6.386, 14.52], [5.563, 9.045, 15.249], [1.34, 5.619, 14.19], [1.282, 1.557, 16.252], [9.764, 9.574, 14.306], [6.977, 4.683, 16.518], [2.523, 3.738, 12.298], [1.996, 1.961, 14.529], [2.846, 7.876, 13.782], [1.702, 5.659, 17.753], [2.356, 5.337, 10.534], [5.486, 2.142, 13.376], [2.399, 3.915, 14.329]]}, "run_times": ["melt and quench of 2 cells with the learned potential PET-MAD, 64 runs (160 atoms): 2,063 to 6,401 s each on 4 vCPUs (AMD EPYC, Intel Xeon).", "r²SCAN relaxation, 127 runs (160 atoms): 87 to 799 s each on 16 vCPUs (AMD EPYC, Intel Xeon).", "HSE06 single point, 4 runs (160 atoms): 402 to 529 s each on 16 vCPUs (AMD EPYC)."]}